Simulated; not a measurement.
{"formula": "Cu5Au4Zn", "space_group": "C2/m", "property": "Bader charges", "method": {"name": "r²SCAN, with Bader's analysis of the density", "program": "our DFT code", "known_error": "In our tests on over 100 crystals, our DFT code's and VASP's mean charges of an element differed by 0.01 e in the median, and by about 0.3 e at most, in perchlorates, where our DFT code's match a calculation with all the electrons."}, "notes": ["Sites are numbered by element in the order of the structure's list, and are given only where an element's atoms differ by 0.05 e or more.", "A Bader charge is not an oxidation state: in a salt it's usually smaller, and in an alloy it also counts how the atoms share the space.", "Our own script averages the atoms' charges, and gives any maximum of the density on a bond between two like atoms of a non-metal or metalloid to those atoms.", "Electrons between the atoms, as in an electride, count as an atom's unless the density has a maximum there.", "The values leave out spin–orbit coupling."], "values": {"mean_charges_e": {"Cu": 0.26, "Au": -0.46, "Zn": 0.54}, "charges_of_unlike_sites_e": {"Cu1": 0.18, "Cu2": 0.3, "Cu3": 0.25, "Au1": -0.4, "Au2": -0.52}, "mean_basin_volumes_Å3": {"Cu": 11.5, "Au": 18.3, "Zn": 11.3}}, "structure": {"cell": {"a": 13.887, "b": 3.919, "c": 5.38, "beta": 104.32}, "sites": [["Cu", "2a", 0, 0, 0], ["Cu", "4i", 0.1967, 0, 0.1047], ["Cu", "4i", 0.4, 0, 0.6962], ["Au", "4i", 0.1999, 0, 0.6074], ["Au", "4i", 0.4051, 0, 0.1838], ["Zn", "2c", 0, 0, 0.5]], "relaxed_in": "r²SCAN", "starting_structure": "a calculated one from the Alexandria database"}, "ground_state": {"method": "r²SCAN", "program": "our DFT code", "energy_above_hull_meV_per_atom": 11, "magnetic_order": "none"}, "run_times": {"this_property": ["Our DFT code, r²SCAN single point with Bader charges (10 atoms, 675 k-points): 23 s on 16 vCPUs (AMD EPYC)."]}}